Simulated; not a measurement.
{"formula": "TlInTe2", "space_group": "I4/mcm", "property": "an insulator's gap by GW with its levels iterated, and r²SCAN's screening held", "method": {"name": "evGW₀, starting from the crystal as relaxed in r²SCAN+rVV10", "program": "VASP 6.6.1; our DFT code", "as_run": ["evGW₀, by VASP on top of our DFT code's G₀W₀, on the structure that r²SCAN+rVV10 relaxed in our DFT code, without spin–orbit coupling or phonons. The levels in G are iterated, while the orbitals and the screening stay r²SCAN's."], "by_quantity": ["band gap, least direct gap: evGW₀"], "in_general": "The quasiparticle levels are put back into the Green's function until they reproduce themselves, while the orbitals and the screening stay r²SCAN's. That suits s and p semiconductors, and fails where r²SCAN's bands are poor. Spin–orbit coupling and phonons are left out. On nine simple solids it missed measured gaps, with phonons' effect removed, by 0.1 eV on average and 0.4 at worst. Our DFT code calculates the first step and VASP the further cycles. Our own scripts extrapolate the first step in plane waves and k-points, add the cycles' change, and interpolate onto denser bands."}, "notes": ["evGW₀, by VASP on top of our DFT code's G₀W₀, on the structure that r²SCAN+rVV10 relaxed in our DFT code, without spin–orbit coupling or phonons. The levels in G are iterated, while the orbitals and the screening stay r²SCAN's.", "Spin–orbit coupling on In, Te and Tl can narrow the gap by tenths of an eV or more where their p or d states form a band edge, above all a degenerate one."], "structure": {"cell": {"a": 8.525, "c": 7.22}, "sites": [["Tl", "4a", 0, 0, 0.25], ["In", "4b", 0, 0.5, 0.25], ["Te", "8h", 0.1803, 0.6803, 0]], "relaxed_in": "r²SCAN+rVV10", "starting_structure": "a measured one from the Crystallography Open Database"}, "values": {"band_gap_by_evGW₀_in_eV": 1.26, "least_direct_gap_by_evGW₀_in_eV": 1.47}, "notes_on_the_results": {"notes": ["Band gap by evGW₀: 1.26 eV, indirect, from the zone-boundary point k = (1, 0, 0) to a point near k = (0.5, 0.5, 0.26). The least direct gap is 1.47 eV, at a point near k = (1, 0, 0.11). Here k is in the reciprocal axes of the conventional cell.", "Between the two edge states r²SCAN gives a gap of 0.73 eV, one step of GW from it gives 1.19 and evGW₀ gives 1.26.", "One step keeps only the share Z of the correction, 0.77 at the top and 0.79 at the bottom, and iterating the levels restores part of the rest.", "Convergence: the first step is our DFT code's, extrapolated in its k-mesh and basis, with a remainder that is fitted to higher cutoffs in small cells. What the cycles add to it is VASP's, on 8 k-points with the screening cut off at 100 eV. The numerical error is about ±0.10 eV, its largest part from the first step's extrapolations."], "on_the_method": {"caveats": ["The numerical error is about ±0.10 eV, its largest part from the first step's extrapolations."], "uncertainty_of_the_calculation": {"band gap": "0.1 eV"}}}, "run_times": {"this_calculation": ["Our DFT code, G₀W₀@r²SCAN quasiparticle energies with their ground state, 4 runs (8 atoms): from 94 s (4 k-points, 654 bands, 100 eV screening cutoff) to 9.2 min (4 k-points, 1,337 bands, 165 eV screening cutoff) on 4 vCPUs (Intel Xeon), summing to 22 min.", "Our DFT code, G₀W₀@r²SCAN quasiparticle energies with their ground state, 2 runs (8 atoms): 5.2 min (4×4×4 k-mesh, 654 bands, 100 eV screening cutoff) and 9.8 min (4 k-points, 2,571 bands, 260 eV screening cutoff) on 16 vCPUs."]}}